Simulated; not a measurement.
{"formula": "Na2LiVO4", "space_group": "Pmn2_1", "property": "electric field gradients and quadrupole couplings", "method": {"name": "r²SCAN", "program": "dft", "known_error": "In our tests on 74 crystals, 83 quadrupole couplings of various elements lay typically 10% from the measured ones, and within 25% four times in five, though small ones can be far off."}, "notes": ["The gradients are for atoms at rest. Vzz is the tensor's principal value of largest size. A coupling is the size of eQVzz/h, for the isotope's tabulated quadrupole moment Q (Stone, IAEA, INDC(NDS)-0833, 2021). A site's number counts its element's sites in the structure's order.", "The remaining notes are on the crystal's structure and ground state.", "In a chromate or an alkali metal's vanadate, the gap in r²SCAN can be too wide, as four were by 15 to 23% in our tests."], "caution": "The crystal's structure or ground state is in some doubt; see the notes after the results.", "structure": {"cell": {"a": 6.536, "b": 6.069, "c": 5.307}, "sites": [["Na", "4b", 0.2459, 0.1758, 0], ["Li", "2a", 0, 0.3501, 0.489], ["V", "2a", 0, 0.6611, 0.9856], ["O", "2a", 0, 0.4094, 0.1291], ["O", "2a", 0, 0.6255, 0.6675], ["O", "4b", 0.2191, 0.8052, 0.0646]], "relaxed_in": "r²SCAN", "starting_structure": "a calculated one from the Alexandria database"}, "values": {"sites": {"Na": {"Vzz_1e21_V_per_m2": -1.14, "asymmetry": 0.32, "Vzz_axis": "at 48° to its shortest bond (to O)", "isotope": "23Na", "quadrupole_coupling_size_MHz": 2.87, "highest_NQR_line_MHz": 1.46}, "Li": {"Vzz_1e21_V_per_m2": 0.066, "asymmetry": 0.31, "isotope": "7Li", "quadrupole_coupling_size_MHz": 0.064, "highest_NQR_line_MHz": 0.033}, "V": {"Vzz_1e21_V_per_m2": 1.41, "asymmetry": 0.32, "isotope": "51V", "quadrupole_coupling_size_MHz": 1.78, "highest_NQR_line_MHz": 0.377}, "O1": {"Vzz_1e21_V_per_m2": 2.03, "asymmetry": 0.51, "isotope": "17O", "quadrupole_coupling_size_MHz": 1.26, "highest_NQR_line_MHz": 0.361}, "O2": {"Vzz_1e21_V_per_m2": 2.07, "asymmetry": 0.61, "isotope": "17O", "quadrupole_coupling_size_MHz": 1.28, "highest_NQR_line_MHz": 0.362}, "O3": {"Vzz_1e21_V_per_m2": 2.06, "asymmetry": 0.19, "isotope": "17O", "quadrupole_coupling_size_MHz": 1.28, "highest_NQR_line_MHz": 0.38}}}, "ground_state": {"method": "r²SCAN", "program": "dft", "energy_above_hull_meV_per_atom": 21, "magnetic_order": "none"}, "notes_on_the_results": {"notes": ["The remaining notes are on the crystal's structure and ground state.", "Another structure of this formula, one from our own calculations in space group Pc, lies 21 meV per atom below the crystal."]}, "run_times": {"this_property": ["r²SCAN single point with electric field gradients (16 atoms, 180 k-points): 38 s on 4 vCPUs (Intel Xeon)."]}}